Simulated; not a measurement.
{"formula": "CaCu", "space_group": "P6_3/mmc", "property": "relaxed structure and formation energy", "method": {"name": "r²SCAN+rVV10", "program": "dft", "known_error": "On layered crystals in our tests, it missed measured formation enthalpies by 0.08 eV per atom and volumes by 1.9% on average. Its competing phases and elements may have used any of our builds. Put on one zero, their energies agreed within 0.13 meV per atom in nine of ten, but about one magnetic run in fifty ended in another state."}, "notes": ["A learned potential took the relaxation's first steps, and DFT finished it. No distortion of lower symmetry was looked for, except any that an order of spins or orbitals brings, so the crystal may be unstable against one.", "The hull is built from a list of measured and predicted phases of these elements, in the same method. Most of those were relaxed by a learned potential and then loosely by DFT, which in a few left the potential's cell as it was.", "In our tests the cohesive energies of 22 transition metals missed by 0.4 eV per atom on average, and a compound carries its elements' errors in proportion.", "The states at the Fermi level are averaged over about 0.1 eV.", "A label such as Cu1 counts that element's sites, in the structure's order.", "The formation energy is relative to fcc Ca and fcc Cu."], "caution": "Some of these results are doubtful; see the notes after them.", "values": {"formation_energy_eV_per_atom": -0.071, "energy_above_hull_meV_per_atom": 13, "cohesive_energy_eV_per_atom": 3.24, "band_gap_eV": 0.0, "states_at_fermi_level_per_eV_per_atom": 0.5, "unenhanced_sommerfeld_coefficient_mJ_per_K2_per_mol_of_atoms": 1.18, "density_g_per_cm3": 3.29, "volume_Å3_per_atom": 26.19, "magnetic_order": "none", "dimensions_of_bonding": 2, "is_polar": false, "nearest_neighbours_Å": {"Cu–Cu": 2.39, "Ca–Cu": 3.02}, "neighbours": {"Ca": "6 Cu at 3.02 Å", "Cu1": "3 Cu at 2.39 Å and 6 Ca at 3.02 Å", "Cu2": "3 Cu at 2.39 Å and 6 Ca at 3.02 Å"}, "shortest_distances_of_other_pairs_Å": {"Ca–Ca": 3.71}, "lowest_mixture_of_other_formulas": [{"formula": "Ca3Cu2", "space_group": "Cmc2_1", "share_of_atoms": 0.769, "formation_energy_eV_per_atom": -0.071, "structure_is_by_analogy": true}, {"formula": "CaCu5", "space_group": "P6/mmm", "share_of_atoms": 0.231, "formation_energy_eV_per_atom": -0.1, "structure_is_from": "the Materials Project"}], "energy_above_that_mixture_meV_per_atom": 6}, "measured": ["Measured on CaCu (α, Pnma): density 3.52 g/cm³ (X-ray diffraction)."], "structure": {"cell": {"a": 4.133, "c": 14.166}, "sites": [["Ca", "4f", "1/3", "2/3", 0.6192], ["Cu", "2b", 0, 0, 0.25], ["Cu", "2c", "1/3", "2/3", 0.25]], "relaxed_in": "r²SCAN+rVV10", "before_relaxation": {"source": "a calculated one from the Alexandria database", "space_group": "P6_3/mmc", "cell": {"a": 4.182, "c": 14.263}, "sites": [["Ca", "4f", "1/3", "2/3", 0.6185], ["Cu", "2b", 0, 0, 0.25], ["Cu", "2c", "1/3", "2/3", 0.25]]}}, "notes_on_the_results": {"notes": ["The strongest bonds, judged by their lengths, form layers, and the shortest contact between those is Ca–Ca at 4.13 Å.", "The crystal lies 13 meV per atom above another structure of this formula, one from the Materials Project in space group Pnma. That structure has a formation energy of −0.085 eV per atom and 23.2 Å³ per atom, and is listed with 40 atoms in its primitive cell. On its own mesh of k-points, that structure's gap is zero in r²SCAN+rVV10.", "No lower state came from starting with parallel spins.", "The Ca–Ca contact of 4.13 Å isn't counted as a bond, but is at most 5% longer than the bonds in Ca metal, so the crystal's bonding may well be three-dimensional after all."]}, "run_times": {"relaxation_and_ground_state": ["The learned potential PET-MAD, first guess at the structure, which DFT may not use (8 atoms): 7 s on 4 vCPUs (AMD EPYC).", "r²SCAN+rVV10 single point, 4 runs (8 atoms): from 10 s (243 k-points, light settings) to 23 s (72 k-points, spin-polarised) on 4 vCPUs (Intel Xeon), summing to 62 s.", "r²SCAN+rVV10 relaxation, 2 runs (8 atoms, 6 steps): 6 s (243 k-points) and 9 s (576 k-points) on 16 vCPUs (Intel Xeon).", "r²SCAN+rVV10 single point with band energies (8 atoms, 300 k-points, bands at 108 k-points): 7 s on 16 vCPUs (Intel Xeon).", "Together these used 10 vCPU-minutes."]}}